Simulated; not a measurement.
{"material": "amorphous SiO₂/largely crystalline HfO₂ with an oxide layer of 75% Te and 25% Zr", "family": "dipole layers between amorphous silica and largely crystalline hafnia", "design": {"dopant": "Te", "codopant": "Zr", "share": 25}, "added_cations_1e14_per_cm2": {"Te": 5.44, "Zr": 1.81}, "method": "Learned potentials made this structure. NEP89 quenched the two films, and PET-MAD relaxed them, and then, with every mass set to 25 u, melted the middle of the stack at 5000 K, held it at 3200 K for 4.5 ps, cooled it to 1400 K in 9 ps and then to 100 K, and relaxed it. r²SCAN at 500 eV (PAW, Γ point, dipole correction) then relaxed it for up to 12 steps, towards 0.12 eV/Å. Atoms tagged 0 stayed where the potentials put them, and those tagged 2 moved as one body. The undoped stacks' and crystalline oxides' values were calculated beforehand in the DFT code, with the same PAW files. A threshold shift is the vacuum step of a blank, which is the same stack with a layer of HfO₂, less this stack's.", "check_against_measurements": "This method missed its check: for six elements, differences between mean shifts were 0.32 V off, where 0.25 was allowed and predicting no change gives 0.44. That supports a large change's direction, and not its size. The other quantities are unchecked. No measured shift was compared for Te. No measured shift was compared for Zr.", "limits": "There is no silicon channel, gate metal or fixed charge, and the layer was put at the interface by hand. The potentials have no explicit long-range electrostatics. PET-MAD's energies favour large dipoles more than r²SCAN's do, so it probably exaggerates differences between layers. The slab's free faces can set its gap. The melt's height is fixed by an assumed volume for each oxide, which the added thickness mostly repeats.", "note": "This is one small glass. Its step scatters from glass to glass by 0.6 to 1.2 V, depending on the layer, so only the mean of many is a prediction. A state's shares are as the DFT code divides it among the atoms, and another division would give other shares.", "zero_of_the_shifts": "The blank only adds HfO₂ to HfO₂, which should shift nothing, yet its vacuum step lies 0.26 ± 0.05 V from that of the stack with no layer, for an unknown cause. So the zero of these shifts is unsure by about that much, and those from the blank were mostly more negative than the measured ones.", "threshold_shift_of_all_cells_V": {"mean": -0.697, "standard_error": 0.067, "cells": 126, "mean_from_the_stack_with_no_layer": -0.439}, "r2SCAN": {"vacuum_step_hafnia_less_silica_eV": -0.045, "slab_gap_eV": 2.981, "highest_filled_state_shares": {"Si": 0.0, "O": 0.94, "Hf": 0.06, "Te": 0.0, "Zr": 0.0}, "lowest_empty_state_shares": {"Si": 0.0, "O": 0.44, "Hf": 0.03, "Te": 0.5, "Zr": 0.02}, "threshold_shift_V": -1.868, "largest_force_left_eV_per_angstrom": 0.064, "dopants": {"Te": {"effective_coordination_number": 3.19, "oxygen_bond_angstrom": 1.917, "share_of_its_oxygens_on_Si": 0.12, "share_of_its_oxygens_on_Hf": 0.47}, "Zr": {"effective_coordination_number": 5.48, "oxygen_bond_angstrom": 2.09, "share_of_its_oxygens_on_Si": 0.08, "share_of_its_oxygens_on_Hf": 0.58}}, "Si_O_Si_bridges": 46, "oxygens_on_one_Si": 4, "O_O_bonds": 0}, "structure_from_the_learned_potentials": {"cell_angstrom": [10.5, 10.5, 30.0], "elements": "Si Si O O O O Si Si O Si Si Si O O Si O O O O O Si Si Si O Si Si O O Si Si O Si O O O O O Si Si O O O O O O O O O O O Si O Si O O O Si O O O Si O O O O O O O O Si Si O O O O O O O O Hf Hf O Hf Hf O O Hf O O Hf Hf O O O Hf O O O O O O O Hf O O Hf Hf Hf Hf O O Hf Hf O O O Hf Hf O O O O O O Hf O O Hf Hf O O O O Hf O O Hf O O O Hf O Hf O O Te Te O O Zr O O Te O O O Zr Te Te O O Te O O O O O O", "tags": "010100010111011111010101011000001110111100011011101101011010000110011010122222112222222112211212121211111112222112212221112122121212211111221111111111111111111111111111", "positions_angstrom": [[0.085, 1.847, 6.355], [1.01, 8.074, 9.318], [5.733, 1.923, 9.018], [1.561, 9.907, 12.9], [9.48, 2.924, 5.724], [9.494, 8.159, 6.295], [8.336, 3.964, 6.351], [1.999, 8.553, 12.12], [6.788, 7.422, 6.066], [3.016, 3.108, 11.469], [6.862, 1.269, 9.927], [5.185, 1.33, 12.287], [6.843, 3.628, 5.776], [1.536, 7.069, 12.582], [4.78, 9.014, 11.218], [1.946, 1.897, 11.709], [3.618, 8.38, 12.145], [8.538, 8.191, 10.78], [8.656, 5.58, 6.247], [9.059, 9.162, 17.203], [0.212, 9.227, 6.646], [1.348, 1.018, 12.954], [4.4, 2.756, 8.623], [0.847, 10.148, 16.201], [8.275, 7.118, 6.727], [8.808, 6.936, 9.787], [1.36, 8.853, 10.672], [4.267, 8.167, 5.284], [3.259, 9.254, 6.034], [3.869, 7.798, 8.402], [1.657, 8.867, 5.923], [5.261, 3.991, 6.038], [6.523, 1.749, 11.452], [8.407, 5.53, 10.547], [2.788, 0.765, 19.099], [4.216, 2.88, 5.412], [4.512, 0.139, 11.371], [6.695, 1.081, 14.943], [8.744, 1.558, 12.705], [3.538, 3.235, 9.922], [1.594, 2.156, 5.806], [10.28, 0.24, 6.159], [2.362, 7.375, 8.83], [4.682, 8.249, 9.769], [2.001, 1.609, 14.343], [8.092, 7.309, 8.348], [8.366, 1.67, 9.542], [4.29, 2.663, 12.36], [2.464, 4.55, 12.0], [3.715, 9.208, 7.605], [9.339, 4.323, 11.214], [6.254, 8.768, 11.907], [5.203, 6.975, 5.963], [10.303, 1.38, 13.021], [8.313, 3.641, 7.932], [8.386, 0.071, 12.022], [7.591, 9.417, 11.194], [0.012, 2.103, 7.957], [10.411, 6.903, 9.522], [4.516, 6.73, 7.403], [3.172, 1.799, 6.083], [5.078, 5.465, 5.338], [3.427, 1.845, 7.694], [10.391, 5.064, 12.184], [10.068, 3.634, 9.943], [3.462, 0.288, 5.527], [4.916, 3.97, 7.65], [5.547, 0.881, 13.784], [6.926, 10.149, 9.883], [9.313, 2.744, 8.825], [1.356, 5.466, 12.762], [0.502, 9.185, 8.265], [0.425, 9.547, 20.75], [4.34, 4.256, 22.903], [1.864, 2.5, 24.661], [4.673, 6.005, 24.715], [9.922, 2.498, 24.716], [1.864, 6.003, 24.662], [5.733, 5.93, 20.694], [9.397, 5.964, 19.15], [3.23, 9.502, 23.188], [7.112, 9.504, 24.66], [5.818, 7.751, 24.29], [0.566, 4.248, 24.29], [4.34, 0.753, 22.904], [1.812, 7.753, 22.702], [0.565, 7.749, 24.289], [5.291, 0.803, 19.08], [0.295, 7.955, 18.796], [0.568, 0.748, 24.291], [8.481, 9.501, 23.188], [2.966, 2.532, 21.048], [10.43, 0.862, 18.971], [9.592, 0.75, 22.903], [4.151, 2.462, 19.403], [7.063, 7.749, 22.702], [8.242, 9.469, 21.063], [1.864, 9.5, 24.661], [2.941, 9.502, 21.065], [7.114, 6.004, 24.662], [6.742, 7.51, 16.093], [6.32, 2.178, 16.062], [6.78, 0.799, 20.582], [0.208, 4.052, 18.826], [5.673, 9.503, 20.883], [4.224, 9.556, 19.44], [6.974, 4.141, 20.498], [3.229, 6.005, 23.188], [5.815, 0.751, 24.29], [4.672, 9.501, 24.715], [7.11, 2.5, 24.66], [4.209, 6.104, 19.419], [9.402, 9.497, 19.36], [9.923, 5.999, 24.713], [1.812, 4.252, 22.705], [3.265, 9.899, 14.972], [8.479, 2.498, 23.189], [8.48, 6.0, 23.188], [4.67, 2.505, 24.716], [8.251, 6.453, 13.829], [5.592, 3.983, 18.796], [8.264, 5.979, 21.008], [9.59, 4.247, 22.904], [8.109, 2.431, 20.952], [3.23, 2.504, 23.188], [7.062, 0.751, 22.704], [0.488, 2.535, 20.899], [5.815, 4.253, 24.291], [1.494, 4.207, 20.623], [7.06, 4.253, 22.705], [4.27, 5.77, 17.346], [1.813, 0.754, 22.703], [9.591, 7.75, 22.901], [1.584, 7.792, 20.572], [7.648, 10.499, 18.834], [5.621, 2.546, 20.834], [6.843, 7.719, 20.62], [2.939, 6.059, 21.077], [4.341, 7.753, 22.901], [9.922, 9.499, 24.715], [1.46, 0.843, 20.636], [3.037, 7.781, 19.178], [5.697, 3.863, 16.751], [3.798, 2.926, 17.263], [4.23, 4.388, 15.305], [9.838, 5.658, 15.084], [2.265, 0.841, 16.079], [2.93, 4.388, 19.147], [0.884, 2.408, 16.779], [0.282, 8.242, 16.699], [0.434, 5.998, 20.51], [8.187, 7.704, 19.064], [2.902, 4.559, 16.68], [6.903, 10.204, 15.722], [8.104, 4.526, 18.846], [10.353, 7.442, 14.871], [7.016, 9.106, 17.367], [9.956, 2.488, 18.03], [6.563, 6.378, 14.608], [7.985, 1.637, 14.124], [9.971, 6.142, 17.011], [3.906, 8.356, 15.824], [1.238, 5.169, 14.37], [7.054, 4.914, 15.686], [2.287, 7.696, 16.484], [8.646, 3.087, 12.035], [5.597, 7.885, 18.967], [4.595, 9.391, 17.25]]}, "structure_after_r2SCAN": {"cell_angstrom": [10.5, 10.5, 30.0], "elements": "Si Si O O O O Si Si O Si Si Si O O Si O O O O O Si Si Si O Si Si O O Si Si O Si O O O O O Si Si O O O O O O O O O O O Si O Si O O O Si O O O Si O O O O O O O O Si Si O O O O O O O O Hf Hf O Hf Hf O O Hf O O Hf Hf O O O Hf O O O O O O O Hf O O Hf Hf Hf Hf O O Hf Hf O O O Hf Hf O O O O O O Hf O O Hf Hf O O O O Hf O O Hf O O O Hf O Hf O O Te Te O O Zr O O Te O O O Zr Te Te O O Te O O O O O O", "tags": "010100010111011111010101011000001110111100011011101101011010000110011010122222112222222112211212121211111112222112212221112122121212211111221111111111111111111111111111", "positions_angstrom": [[0.085, 1.847, 6.355], [1.004, 8.065, 9.312], [5.733, 1.923, 9.018], [1.505, 9.878, 12.88], [9.48, 2.924, 5.724], [9.494, 8.159, 6.295], [8.336, 3.964, 6.351], [1.973, 8.531, 12.109], [6.788, 7.422, 6.066], [3.0, 3.075, 11.451], [6.86, 1.256, 9.918], [5.161, 1.3, 12.265], [6.843, 3.628, 5.776], [1.535, 7.034, 12.54], [4.759, 9.008, 11.209], [1.939, 1.853, 11.654], [3.596, 8.375, 12.133], [8.52, 8.176, 10.773], [8.656, 5.58, 6.247], [9.104, 9.095, 17.091], [0.212, 9.227, 6.646], [1.328, 0.994, 12.911], [4.4, 2.756, 8.623], [0.877, 10.106, 16.116], [8.275, 7.118, 6.727], [8.802, 6.926, 9.785], [1.346, 8.846, 10.66], [4.267, 8.167, 5.284], [3.259, 9.254, 6.034], [3.869, 7.798, 8.402], [1.657, 8.867, 5.923], [5.261, 3.991, 6.038], [6.507, 1.719, 11.442], [8.39, 5.518, 10.525], [2.849, 0.689, 18.997], [4.216, 2.88, 5.412], [4.484, 0.129, 11.325], [6.68, 0.995, 14.9], [8.724, 1.545, 12.68], [3.543, 3.23, 9.915], [1.594, 2.156, 5.806], [10.28, 0.24, 6.159], [2.362, 7.375, 8.83], [4.682, 8.235, 9.765], [2.016, 1.571, 14.278], [8.092, 7.309, 8.348], [8.362, 1.664, 9.528], [4.27, 2.635, 12.349], [2.442, 4.515, 11.966], [3.715, 9.208, 7.605], [9.312, 4.315, 11.208], [6.235, 8.772, 11.892], [5.203, 6.975, 5.963], [10.29, 1.392, 12.973], [8.313, 3.641, 7.932], [8.382, 0.059, 11.986], [7.576, 9.407, 11.174], [0.012, 2.103, 7.957], [10.405, 6.894, 9.511], [4.516, 6.73, 7.403], [3.172, 1.799, 6.083], [5.078, 5.465, 5.338], [3.427, 1.845, 7.694], [10.374, 5.054, 12.159], [10.061, 3.626, 9.946], [3.462, 0.288, 5.527], [4.916, 3.97, 7.65], [5.526, 0.816, 13.745], [6.923, 10.136, 9.854], [9.313, 2.744, 8.825], [1.344, 5.436, 12.734], [0.502, 9.185, 8.265], [0.487, 9.475, 20.653], [4.409, 4.184, 22.798], [1.932, 2.429, 24.556], [4.741, 5.934, 24.61], [9.991, 2.427, 24.611], [1.933, 5.931, 24.557], [5.814, 5.871, 20.573], [9.457, 5.896, 19.068], [3.298, 9.431, 23.083], [7.181, 9.432, 24.555], [5.886, 7.68, 24.185], [0.635, 4.176, 24.186], [4.409, 0.682, 22.799], [1.881, 7.682, 22.598], [0.634, 7.677, 24.185], [5.356, 0.734, 18.978], [0.377, 7.907, 18.68], [0.637, 0.677, 24.186], [8.549, 9.43, 23.083], [3.026, 2.472, 20.931], [10.5, 0.799, 18.863], [9.661, 0.678, 22.798], [4.21, 2.381, 19.299], [7.132, 7.677, 22.598], [8.313, 9.393, 20.954], [1.932, 9.429, 24.556], [3.001, 9.436, 20.957], [7.183, 5.932, 24.558], [6.794, 7.401, 15.996], [6.299, 2.081, 16.023], [6.841, 0.727, 20.48], [0.275, 3.965, 18.714], [5.732, 9.433, 20.787], [4.286, 9.495, 19.345], [7.035, 4.061, 20.394], [3.298, 5.933, 23.084], [5.884, 0.68, 24.186], [4.74, 9.43, 24.61], [7.179, 2.429, 24.555], [4.278, 6.038, 19.326], [9.475, 9.434, 19.255], [9.992, 5.928, 24.608], [1.881, 4.18, 22.6], [3.266, 9.842, 14.888], [8.548, 2.427, 23.084], [8.549, 5.928, 23.083], [4.738, 2.434, 24.611], [8.252, 6.356, 13.75], [5.648, 3.909, 18.694], [8.34, 5.917, 20.902], [9.659, 4.176, 22.799], [8.172, 2.354, 20.827], [3.299, 2.432, 23.083], [7.131, 0.679, 22.599], [0.545, 2.466, 20.798], [5.884, 4.181, 24.187], [1.556, 4.133, 20.526], [7.129, 4.182, 22.6], [4.324, 5.701, 17.254], [1.881, 0.682, 22.598], [9.66, 7.679, 22.796], [1.656, 7.727, 20.469], [7.712, 10.42, 18.73], [5.677, 2.475, 20.728], [6.922, 7.663, 20.52], [3.018, 5.985, 20.971], [4.41, 7.682, 22.797], [9.991, 9.428, 24.61], [1.516, 0.771, 20.54], [3.116, 7.709, 19.079], [5.693, 3.793, 16.659], [3.804, 2.875, 17.17], [4.2, 4.343, 15.219], [9.835, 5.6, 15.036], [2.284, 0.797, 16.007], [2.978, 4.341, 19.028], [0.9, 2.333, 16.675], [0.325, 8.192, 16.593], [0.514, 5.935, 20.4], [8.264, 7.637, 18.958], [2.915, 4.523, 16.627], [6.903, 10.101, 15.638], [8.171, 4.455, 18.747], [10.337, 7.38, 14.791], [7.071, 9.002, 17.294], [9.995, 2.417, 17.94], [6.565, 6.306, 14.506], [7.962, 1.59, 14.093], [10.006, 6.096, 16.935], [3.934, 8.322, 15.726], [1.227, 5.135, 14.332], [7.005, 4.81, 15.538], [2.337, 7.619, 16.372], [8.608, 3.083, 12.017], [5.694, 7.849, 18.846], [4.604, 9.334, 17.157]]}, "run_times": ["melt and quench of 2 cells with the learned potential PET-MAD, 64 runs (168 atoms): 2,189 to 7,628 s each on 4 vCPUs (AMD EPYC, Intel Xeon).", "r²SCAN relaxation, 128 runs (168 atoms): 124 to 956 s each on 16 vCPUs (AMD EPYC, Intel Xeon).", "HSE06 single point, 3 runs (168 atoms): 392 to 545 s each on 16 vCPUs (AMD EPYC)."]}